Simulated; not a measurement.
{"formula": "S", "space_group": "R-3", "property": "the elastic constants, and the bulk, shear and Young's moduli, in a hybrid", "method": {"name": "small strains in a hybrid, starting from the crystal as relaxed in HSEsol", "program": "dft", "run_in": "HSEsol", "as_run": ["The DFT code strained the relaxed crystal in HSEsol. Its stresses are corrected for a coarse k-mesh by runs of r²SCAN."], "by_quantity": ["bulk modulus: HSEsol, Hill's mean"], "in_general": "The crystal is strained slightly along each independent direction, in the hybrid that relaxed it and its own magnetic order. Each cell's atoms are relaxed on a coarse k-mesh, and r²SCAN's change of stress on a fine one corrects for that, except in a magnetic or correlated insulator, or where a strain nearly closes r²SCAN's gap. The moduli are Hill's means at 0 K. The DFT code relaxes the crystal and each strained cell's atoms, and gives the stresses. Our own scripts combine them and fit the constants."}, "notes": ["The DFT code strained the relaxed crystal in HSEsol. Its stresses are corrected for a coarse k-mesh by runs of r²SCAN."], "caution": "Some of these results are doubtful; see the notes after them.", "structure": {"cell": {"a": 10.636, "c": 4.467}, "sites": [["S", "18f", 0.0439, 0.1914, 0.0994]], "relaxed_in": "HSEsol", "starting_structure": "a measured one from the Crystallography Open Database"}, "values": {"bulk_modulus_in_GPa": 6, "shear_modulus_in_GPa": 5, "Young's_modulus_in_GPa": 11}, "notes_on_the_results": {"notes": ["Elastic constants in GPa (atoms relaxed under strains of about 1%, x along a and y in the plane of a and b): C₁₁ = 20.4, C₁₂ = 4.1, C₁₃ = 3.3, C₃₃ = 5.2, C₄₄ = 4.2, C₁₄ = 1.9, C₁₅ = −1.9.", "A polycrystal, by Hill's mean: bulk modulus 6.2 GPa, shear modulus 4.7 GPa, Young's modulus 11.2 GPa, Poisson's ratio 0.20. The crystal is so anisotropic that the mean is only a rough guide, since Reuss's and Voigt's bounds put the bulk modulus between 4.9 and 7.5 GPa and the shear modulus between 3.7 and 5.7 GPa.", "Held at the hybrid's lattice and not its own, and with its atoms relaxed, r²SCAN gives a bulk modulus of 10.9 GPa and a shear modulus of 6.4 GPa."]}, "run_times": {"this_calculation": ["r²SCAN relaxation in a fixed cell for the elastic constants (6 atoms, 135 k-points, 4 steps): 10 s on 4 vCPUs (Intel Xeon).", "r²SCAN relaxation in a fixed cell for the elastic constants, 4 runs (6 atoms, 135 k-points): from 6 s to 9 s (both of those: 5 steps) on 16 vCPUs, summing to 33 s.", "HSEsol relaxation in a fixed cell for the elastic constants, 4 runs (6 atoms, 54 k-points): from 42 s (2 steps) to 78 s (3 steps) on 16 vCPUs, summing to 4.1 min.", "r²SCAN single point for the elastic constants, 8 runs (6 atoms): from 8 s (54 k-points) to 11 s (135 k-points) on 4 vCPUs (Intel Xeon), summing to 75 s.", "Together these used 80 vCPU-minutes."]}}